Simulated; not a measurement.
{"formula": "C14H17NO3", "space_group": "Cc", "property": "orbital make-up of the electronic states", "method": {"name": "r²SCAN+rVV10, with Löwdin's projections of the states", "program": "our DFT code", "known_error": "In our tests on 61 crystals, our DFT code and VASP agreed within 0.05 eV on a centre and 1 point on a share nine times in ten, but another choice of orbitals often changes a share by 10 to 60% of itself, and typically moves a centre by 0.1 eV, or by 0.3 for an early metal's d and 0.7 for a metal's p."}, "notes": ["Our DFT code projects the states on free atoms' orbitals, made orthogonal by Löwdin's method, and our own script averages over energy, so counts and shares are approximate.", "A shell's centre is the mean energy of the middle 80% of its filled states, over all its element's atoms, and its marks are the means around their 10% and 90% points. Its count includes its share of the bonds, so a formally empty shell has one too.", "Energies are from the valence-band top, and states are counted down to −12 eV. A shell may have gaps between its marks, so its centre is a mean and needn't be a level. Weight in a distant band can pull a mark far out, and the centre too.", "The shares of the highest filled and the lowest empty state are means over any states that are degenerate with them. Those within 0.3 eV can differ, since a flatter band nearby can outweigh that state.", "The rest of the states lies in shells that aren't named, such as most elements' outer s, or in no orbital, as between the atoms.", "The remaining notes are on the crystal's structure and ground state.", "In a crystal of molecules, the gap in r²SCAN+rVV10 was typically 35 to 45% narrower than by G₀W₀ in our tests."], "caution": "Some of these results are doubtful; see the notes after them.", "values": {"filled_shells": {"C 2p": {"electrons_per_atom": 2.8, "centre_eV": -5.17, "lower_mark_eV": -9.3, "upper_mark_eV": -1.4}, "H 1s": {"electrons_per_atom": 0.7, "centre_eV": -5.78, "lower_mark_eV": -10.2, "upper_mark_eV": -3.2}, "O 2p": {"electrons_per_atom": 4.7, "centre_eV": -3.97, "lower_mark_eV": -8.1, "upper_mark_eV": -0.7}, "N 2p": {"electrons_per_atom": 3.6, "centre_eV": -6.35, "lower_mark_eV": -11.3, "upper_mark_eV": -1.1}}, "shares_within_0.3_eV_of_the_valence_band_top_percent": {"C 2p": 71, "O 2p": 23, "N 2p": 3, "H 1s": 2, "the rest": 2}, "shares_within_0.3_eV_of_the_conduction_band_bottom_percent": {"C 2p": 62, "N 2p": 17, "O 2p": 12, "H 1s": 4, "the rest": 4}, "shares_of_the_highest_filled_state_percent": {"C 2p": 70, "O 2p": 21, "N 2p": 5, "H 1s": 2, "the rest": 2}, "shares_of_the_lowest_empty_state_percent": {"C 2p": 62, "N 2p": 18, "O 2p": 11, "H 1s": 4, "the rest": 4}}, "structure": {"cell": {"a": 7.314, "b": 16.406, "c": 10.324, "beta": 96.04}, "sites": [["C", "4a", 0, 0.0167, 0], ["C", "4a", 0.0135, 0.3331, 0.4335], ["C", "4a", 0.0288, 0.207, 0.3127], ["C", "4a", 0.1791, 0.3118, 0.505], ["C", "4a", 0.1946, 0.1864, 0.3852], ["C", "4a", 0.2018, 0.4719, 0.8109], ["C", "4a", 0.2324, 0.4309, 0.9427], ["C", "4a", 0.2438, 0.117, 0.0379], ["C", "4a", 0.2702, 0.2397, 0.4822], ["C", "4a", 0.3676, 0.3182, 0.1634], ["C", "4a", 0.397, 0.4481, 0.0281], ["C", "4a", 0.4084, 0.0924, 0.9662], ["C", "4a", 0.44, 0.2207, 0.8365], ["C", "4a", 0.4568, 0.3984, 0.1415], ["H", "4a", 0.0814, 0.4448, 0.7563], ["H", "4a", 0.1523, 0.1564, 0.9751], ["H", "4a", 0.1769, 0.0163, 0.1595], ["H", "4a", 0.1772, 0.4627, 0.3202], ["H", "4a", 0.2373, 0.3526, 0.5815], ["H", "4a", 0.2367, 0.3277, 0.2034], ["H", "4a", 0.29, 0.1502, 0.1268], ["H", "4a", 0.3212, 0.4649, 0.7569], ["H", "4a", 0.3119, 0.205, 0.7789], ["H", "4a", 0.3361, 0.2851, 0.0724], ["H", "4a", 0.3557, 0.059, 0.8785], ["H", "4a", 0.3989, 0.2241, 0.5387], ["H", "4a", 0.4041, 0.1145, 0.4036], ["H", "4a", 0.4588, 0.2831, 0.2326], ["H", "4a", 0.4644, 0.4498, 0.4103], ["H", "4a", 0.4729, 0.3344, 0.7366], ["H", "4a", 0.4969, 0.051, 0.0278], ["O", "4a", 0.0873, 0.0793, 0.7208], ["O", "4a", 0.1123, 0.3837, 0.9752], ["O", "4a", 0.2768, 0.1157, 0.3578], ["N", "4a", 0.1395, 0.0472, 0.0748]], "relaxed_in": "r²SCAN+rVV10", "starting_structure": "a measured one from the Crystallography Open Database"}, "ground_state": {"method": "r²SCAN+rVV10", "program": "our DFT code", "energy_above_hull_meV_per_atom": 156, "magnetic_order": "none"}, "notes_on_the_results": {"notes": ["What a shell has below the lowest energy that is counted, as in the 2s bands of N, O and F, is left out, so its count can be short. That limit may run through a band here, so the marks and centres of H 1s and N 2p may depend on it.", "The remaining notes are on the crystal's structure and ground state.", "Its volume ends 7% smaller and its cell's c ends 6% shorter than in the measured structure from which it began. The calculation leaves out thermal and zero-point expansion."]}, "run_times": {"this_property": ["Our DFT code, r²SCAN+rVV10 single point with density of states (70 atoms, 48 k-points, 486-point k-mesh for the density of states): 3.9 min on 16 vCPUs (AMD EPYC)."]}}